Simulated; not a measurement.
{"formula": "SrZn(SeO3)2", "space_group": "P2_1/c", "property": "pair of antisites", "of": {"defect": "Sr and Zn on each other's sites", "charge": 0}, "method": {"name": "r²SCAN supercell, relaxed in a fixed cell", "program": "dft", "known_error": "It wasn't checked against measurement; in our tests larger cells changed it by up to 0.52 eV, and may change it by more where the two atoms aren't neighbours or leave their sites."}, "notes": ["Two nearby atoms of unlike elements, from among Sr and Zn, were exchanged in a supercell of 120 atoms that repeats every 10.8 Å, and all atoms were relaxed in the fixed cell.", "Only the neutral defect was calculated, though in a crystal with a gap a charged one may cost less.", "The remaining notes are on the crystal's structure and ground state.", "The gap in r²SCAN is typically 20 to 30% too narrow, by our tests."], "values": {"energy_to_exchange_two_nearby_atoms_eV": 2.12}, "structure": {"cell": {"a": 4.511, "b": 14.936, "c": 10.025, "beta": 111.47}, "sites": [["Sr", "4e", 0.215, 0.1172, 0.4562], ["Zn", "4e", 0.0065, 0.1495, 0.7716], ["Se", "4e", 0.1295, 0.6949, 0.4394], ["Se", "4e", 0.4718, 0.504, 0.7221], ["O", "4e", 0.0828, 0.2113, 0.9506], ["O", "4e", 0.1006, 0.5186, 0.727], ["O", "4e", 0.1589, 0.1839, 0.2211], ["O", "4e", 0.2246, 0.6938, 0.9263], ["O", "4e", 0.3326, 0.5363, 0.1099], ["O", "4e", 0.4192, 0.115, 0.752]], "relaxed_in": "r²SCAN", "starting_structure": "a measured one from the Crystallography Open Database"}, "ground_state": {"method": "r²SCAN", "program": "dft", "energy_above_hull_meV_per_atom": 0, "magnetic_order": "none"}, "notes_on_the_results": {"notes": ["The cheapest pair is Sr–Zn (3.90 Å), whose exchange takes 2.12 eV.", "The mean distance to the atoms that were nearest to each site goes from 2.64 to 2.57 Å with Zn on Sr's site (7 O, which end at 1.97 to 3.68 Å) and from 1.99 to 2.45 Å with Sr on Zn's site (4 O). Those atoms are each site's nearest before the swap, and needn't be so afterwards. The distances that shorten by 0.4 Å or more, to under 3.6 Å, are 3 O–Zn from 2.63 to 1.99 Å, 1 O–Zn from 2.48 to 2.07 Å, 1 Se–Zn from 3.78 to 3.24 Å, 1 O–Se from 3.94 to 3.47 Å, 1 O–O from 4.15 to 3.22 Å, 2 O–O from 3.89 to 3.37 Å and 2 more, which may include new bonds. In all, 3 O move by 0.7 to 1.0 Å.", "The crystal's gap in r²SCAN is 4.88 eV, and the swap leaves no level deep in it, and no free electrons or holes. Its empty levels lie down to about 0.2 eV under the conduction band.", "A learned potential (PET-OMat) finds the crystal itself ready to distort, which may be its own error, so DFT started from the undistorted crystal. Other minima weren't looked for, and one may be lower. Also relaxed: Sr–Zn (3.84 Å), 0.10 eV higher; Sr–Zn (3.65 Å), 0.22 eV higher."]}, "run_times": {"this_property": ["The learned potential PET-OMat, relaxations of a supercell with an antisite pair (120 atoms, 3 defect positions): 3.1 min on 16 vCPUs (AMD EPYC).", "r²SCAN relaxation in a fixed cell, 4 runs (120 atoms, 4 k-points): from 56 s (7 steps) to 2.1 min (13 steps) on 16 vCPUs (AMD EPYC), summing to 6.0 min.", "r²SCAN single point, 9 runs: from 16 s (40 atoms, 24 k-points) to 67 s (120 atoms, 4 k-points, spin-polarised) on 16 vCPUs (AMD EPYC), summing to 8.2 min.", "r²SCAN single point (40 atoms, 12 k-points): 19 s on 4 vCPUs (AMD EPYC).", "Together these used 4.6 vCPU-hours.", "Its runs, timed or not, include those on the perfect crystal."]}}